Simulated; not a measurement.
{"material": "amorphous Al₀.₅La₀.₅O₁.₂₉N₀.₁₄ on 4H-SiC", "family": "amorphous insulators on GaN and silicon carbide", "design": {"channel": "4H-SiC", "host": "Al", "guest": "La", "share": 0.5, "nitrogen": 0.1}, "what": "one cell of amorphous Al₀.₅La₀.₅O₁.₂₉N₀.₁₄", "formula": "Al22La22N6O57", "method": "Quenched from the melt with the learned potential PET-MAD, which also gave the vibrations, and relaxed with its cell in r²SCAN (our DFT code). The gap with vibrations is from one snapshot, so its difference from the gap at rest is noisy. A gap is at Γ. It passes over one filled level for every 20 anions, and up to as many empty ones that are spread over fewer than ten atoms. The optical permittivity is from r²SCAN in VASP.", "check_against_measurements": {"summary": "Barriers for holes were compared with 18 photoemission values from three groups, mostly of simple oxides on GaN. A change of insulator within one group's values was 0.63 eV off, against 1.03 eV for predicting no change, but among the metal oxides alone it was hardly better than predicting no change. Barriers for electrons failed the same check (1.6 eV off, no better than no change), and oxynitrides, the interface's own dipole and the other properties are unchecked.", "properties": {"barrier for holes": {"bar": "missed, with an error in a change of 0.63 eV, where 0.5 was allowed and predicting no change gives 1.03", "least_change_taken_as_resolved": "0.65 eV"}}, "failed": {"barrier for electrons": "an error in a change of 1.63 eV, against a bar of 0.50 and 1.60 for predicting no change"}}, "known_limit": "Against 12 measured cases on GaN and SiC, ten of this method's conduction edges were within about 0.8 eV, as often high as low. MgO's was about 3 eV too low, and that of an oxide of Al and Ti 1.5 eV too high. So a change in the barrier for electrons between insulators was no better than predicting none.", "caveats": ["By our own rule, a cell is partly crystallised if its cations' strongest Bragg peak is over half a perfect crystal's. Glassy ones have 0.15 to 0.4 of it, and some lie between.", "The hybrid's gaps of these glasses can miss those of real films by about 2 eV either way. Silica's is 9.9 eV against a measured 8.9 (Afanas'ev and Stesmans, 2000), and MgO's barriers on GaN are 2.3 eV for holes and 0.1 for electrons, against a measured 1.2 and 2.8 (Supardan and colleagues, 2019)."], "quench_ps": 13.8, "partly_crystallised": false, "density_g_cm3": 4.96, "optical_permittivity_zz": 3.74, "gap_ev": {"r2scan": 3.712, "hse06": 4.621, "dielectric_dependent_pbe0": 5.499, "dielectric_dependent_pbe0_with_vibrations": 5.205}, "cations": {"Al": {"anions_around": 4.0, "median_bond_angstrom": 1.786}, "La": {"anions_around": 7.182, "median_bond_angstrom": 2.551}}, "largest_force_left_ev_angstrom": 0.038, "structure_from_learned_potential": {"lattice_angstrom": [[11.747, 0.0, 0.0], [0.0, 11.747, 0.0], [0.0, 0.0, 11.747]], "sites_fractional": [["Al", 0.9279, 0.5709, 0.3373], ["O", 0.1804, 0.2372, 0.8866], ["O", 0.917, 0.8442, 0.0504], ["Al", 0.3261, 0.7322, 0.9958], ["La", 0.9967, 0.4126, 0.887], ["O", 0.5994, 0.3251, 0.3967], ["O", 0.6085, 0.9092, 0.6955], ["La", 0.6578, 0.3345, 0.854], ["O", 0.1429, 0.0838, 0.5955], ["O", 0.4065, 0.7627, 0.8729], ["O", 0.6657, 0.5454, 0.7419], ["O", 0.7344, 0.9869, 0.1523], ["O", 0.8021, 0.711, 0.6163], ["O", 0.2074, 0.0209, 0.3254], ["La", 0.141, 0.2883, 0.5721], ["Al", 0.9883, 0.9757, 0.0349], ["La", 0.422, 0.9441, 0.759], ["O", 0.2659, 0.7812, 0.3724], ["Al", 0.8495, 0.1854, 0.6725], ["La", 0.8804, 0.9104, 0.2721], ["O", 0.9686, 0.2823, 0.7037], ["Al", 0.6233, 0.2577, 0.5393], ["Al", 0.0111, 0.0236, 0.5402], ["La", 0.1022, 0.1843, 0.2706], ["O", 0.227, 0.4274, 0.0129], ["O", 0.8119, 0.2007, 0.2848], ["O", 0.9838, 0.0542, 0.1611], ["La", 0.8516, 0.2084, 0.0861], ["N", 0.3502, 0.9125, 0.5673], ["O", 0.6224, 0.5002, 0.9868], ["O", 0.2967, 0.8021, 0.1219], ["O", 0.9133, 0.5444, 0.7429], ["Al", 0.8118, 0.6295, 0.1292], ["Al", 0.7894, 0.6295, 0.7399], ["O", 0.7368, 0.9379, 0.4016], ["La", 0.3691, 0.289, 0.786], ["O", 0.4364, 0.3739, 0.1025], ["N", 0.5588, 0.3371, 0.6601], ["O", 0.9948, 0.7881, 0.8322], ["La", 0.2937, 0.5982, 0.7495], ["Al", 0.6535, 0.8802, 0.086], ["O", 0.4982, 0.2162, 0.927], ["Al", 0.5111, 0.2449, 0.0713], ["Al", 0.3706, 0.47, 0.0074], ["La", 0.4166, 0.3497, 0.3001], ["La", 0.0889, 0.0834, 0.8117], ["O", 0.587, 0.498, 0.2456], ["Al", 0.6579, 0.4419, 0.1184], ["N", 0.7836, 0.2461, 0.5423], ["O", 0.7943, 0.4853, 0.1501], ["La", 0.6595, 0.8244, 0.5303], ["Al", 0.4765, 0.6031, 0.4784], ["Al", 0.899, 0.7453, 0.9375], ["O", 0.8115, 0.4825, 0.3825], ["Al", 0.2019, 0.927, 0.6085], ["O", 0.4511, 0.5846, 0.6265], ["O", 0.5202, 0.8749, 0.1525], ["O", 0.2304, 0.415, 0.6844], ["O", 0.9868, 0.5889, 0.4787], ["O", 0.0664, 0.5565, 0.2711], ["O", 0.6128, 0.5314, 0.495], ["O", 0.9926, 0.3155, 0.4422], ["O", 0.6914, 0.7246, 0.1015], ["O", 0.7762, 0.725, 0.8545], ["N", 0.0797, 0.8852, 0.5099], ["O", 0.1213, 0.9419, 0.9781], ["O", 0.6543, 0.2919, 0.0895], ["O", 0.0655, 0.8337, 0.2623], ["O", 0.7445, 0.1615, 0.7765], ["La", 0.4875, 0.699, 0.2201], ["O", 0.8421, 0.3376, 0.9252], ["La", 0.6335, 0.0869, 0.3116], ["La", 0.1905, 0.5954, 0.4248], ["La", 0.3467, 0.9964, 0.1732], ["O", 0.2435, 0.1931, 0.1342], ["O", 0.4128, 0.4774, 0.8628], ["La", 0.5848, 0.6703, 0.9116], ["La", 0.3666, 0.1019, 0.4927], ["O", 0.3804, 0.5293, 0.3883], ["O", 0.0355, 0.2912, 0.0727], ["O", 0.9185, 0.0464, 0.6586], ["O", 0.5572, 0.1299, 0.4954], ["O", 0.9208, 0.0595, 0.931], ["O", 0.2592, 0.2718, 0.4066], ["O", 0.9619, 0.088, 0.4174], ["Al", 0.1815, 0.2839, 0.0314], ["Al", 0.154, 0.8856, 0.3683], ["O", 0.1804, 0.6556, 0.6053], ["O", 0.9241, 0.6243, 0.0203], ["La", 0.7566, 0.9694, 0.8157], ["N", 0.5036, 0.7411, 0.4216], ["Al", 0.8755, 0.2151, 0.4183], ["O", 0.4814, 0.1611, 0.1921], ["Al", 0.1333, 0.8321, 0.8746], ["Al", 0.5689, 0.4878, 0.6399], ["La", 0.0041, 0.7329, 0.6285], ["Al", 0.6652, 0.4589, 0.3695], ["N", 0.1947, 0.9067, 0.7589], ["O", 0.6314, 0.895, 0.9408], ["O", 0.3973, 0.6113, 0.0533], ["O", 0.8749, 0.6858, 0.2545], ["Al", 0.3911, 0.8475, 0.4329], ["O", 0.1911, 0.7041, 0.9333], ["O", 0.4363, 0.9695, 0.3509], ["La", 0.0889, 0.6971, 0.1348], ["La", 0.8749, 0.4385, 0.5674], ["O", 0.3567, 0.1221, 0.6941]]}, "structure_after_r2scan": {"lattice_angstrom": [[11.781, 0.05, 0.047], [0.05, 10.859, -0.269], [0.047, -0.269, 12.165]], "sites_fractional": [["Al", 0.924, 0.5565, 0.3271], ["O", 0.1794, 0.2567, 0.9218], ["O", 0.9477, 0.8356, 0.0495], ["Al", 0.3148, 0.7496, 0.9982], ["La", 0.9996, 0.4169, 0.872], ["O", 0.5937, 0.2845, 0.4025], ["O", 0.6069, 0.9006, 0.727], ["La", 0.6646, 0.3219, 0.844], ["O", 0.1524, 0.0917, 0.59], ["O", 0.3972, 0.7939, 0.8871], ["O", 0.6648, 0.5409, 0.7267], ["O", 0.7462, 0.989, 0.1506], ["O", 0.8006, 0.7447, 0.641], ["O", 0.1873, 0.0334, 0.3121], ["La", 0.1394, 0.3383, 0.5772], ["Al", 0.0027, 0.985, 0.0252], ["La", 0.4387, 0.968, 0.7889], ["O", 0.2976, 0.806, 0.3525], ["Al", 0.8631, 0.1725, 0.6668], ["La", 0.8946, 0.9075, 0.2609], ["O", 0.9831, 0.2665, 0.7092], ["Al", 0.634, 0.2317, 0.5467], ["Al", 0.0303, 0.0183, 0.5305], ["La", 0.0851, 0.2113, 0.2807], ["O", 0.2261, 0.4747, 0.0548], ["O", 0.8177, 0.2005, 0.291], ["O", 0.9973, 0.0633, 0.1537], ["La", 0.8529, 0.2247, 0.0891], ["N", 0.3701, 0.9286, 0.5746], ["O", 0.6148, 0.4964, 0.9817], ["O", 0.2573, 0.8246, 0.1122], ["O", 0.9094, 0.5462, 0.7285], ["Al", 0.8111, 0.6055, 0.1146], ["Al", 0.7851, 0.6386, 0.743], ["O", 0.7465, 0.9254, 0.3806], ["La", 0.3543, 0.3034, 0.8256], ["O", 0.4339, 0.3641, 0.0633], ["N", 0.5435, 0.3147, 0.6543], ["O", 0.9869, 0.7836, 0.832], ["La", 0.2842, 0.6208, 0.7369], ["Al", 0.6551, 0.8794, 0.0934], ["O", 0.4846, 0.1606, 0.9137], ["Al", 0.5062, 0.2184, 0.0484], ["Al", 0.3698, 0.4965, 0.0146], ["La", 0.3902, 0.3403, 0.2801], ["La", 0.1065, 0.0992, 0.7964], ["O", 0.5803, 0.4614, 0.2394], ["Al", 0.6418, 0.4232, 0.1035], ["N", 0.7905, 0.2428, 0.5487], ["O", 0.7828, 0.4525, 0.1336], ["La", 0.6613, 0.8694, 0.5407], ["Al", 0.4781, 0.6084, 0.4766], ["Al", 0.906, 0.7334, 0.9403], ["O", 0.7987, 0.4714, 0.3649], ["Al", 0.22, 0.9267, 0.6034], ["O", 0.4446, 0.5819, 0.6171], ["O", 0.5292, 0.8846, 0.1749], ["O", 0.2065, 0.4168, 0.7405], ["O", 0.9609, 0.61, 0.4628], ["O", 0.0653, 0.5161, 0.2773], ["O", 0.608, 0.5119, 0.4892], ["O", 0.9863, 0.3223, 0.4488], ["O", 0.6945, 0.7153, 0.1035], ["O", 0.7752, 0.7172, 0.8715], ["N", 0.1088, 0.8706, 0.4997], ["O", 0.129, 0.963, 0.9474], ["O", 0.6485, 0.2657, 0.0545], ["O", 0.0797, 0.788, 0.2798], ["O", 0.7526, 0.1477, 0.7607], ["La", 0.5086, 0.692, 0.2378], ["O", 0.8405, 0.3373, 0.9105], ["La", 0.6284, 0.0743, 0.3045], ["La", 0.1794, 0.6209, 0.4052], ["La", 0.3377, 0.0004, 0.1901], ["O", 0.2423, 0.2442, 0.168], ["O", 0.3964, 0.5158, 0.8722], ["La", 0.5731, 0.6782, 0.9112], ["La", 0.3886, 0.1383, 0.5339], ["O", 0.3841, 0.5452, 0.3744], ["O", 0.0284, 0.3231, 0.0886], ["O", 0.9324, 0.0231, 0.6443], ["O", 0.5881, 0.08, 0.5226], ["O", 0.9181, 0.066, 0.9343], ["O", 0.2681, 0.2899, 0.4272], ["O", 0.9661, 0.0754, 0.4152], ["Al", 0.1737, 0.32, 0.0595], ["Al", 0.1647, 0.8877, 0.3586], ["O", 0.1604, 0.5847, 0.5851], ["O", 0.9239, 0.597, 0.008], ["La", 0.768, 0.9538, 0.8294], ["N", 0.5217, 0.756, 0.4284], ["Al", 0.8742, 0.208, 0.4228], ["O", 0.4787, 0.1591, 0.1763], ["Al", 0.1281, 0.8268, 0.8639], ["Al", 0.5609, 0.4771, 0.6314], ["La", 0.0054, 0.7429, 0.6278], ["Al", 0.656, 0.4254, 0.3625], ["N", 0.1833, 0.8589, 0.7312], ["O", 0.6276, 0.8963, 0.9554], ["O", 0.4094, 0.6434, 0.0643], ["O", 0.8856, 0.6646, 0.2293], ["Al", 0.4072, 0.8728, 0.4358], ["O", 0.1891, 0.697, 0.9265], ["O", 0.4315, 0.0137, 0.3652], ["La", 0.0913, 0.6578, 0.127], ["La", 0.8501, 0.4616, 0.5522], ["O", 0.3126, 0.1314, 0.7308]]}, "run_times": ["r²SCAN and HSE06 on the channel's crystal in our DFT code (8 atoms): 8 s on 16 vCPUs (Intel Xeon).", "melt, quench and vibrations of the glass with PET-MAD, 6 runs (107 atoms): 2,384 to 3,358 s each on 4 vCPUs (AMD EPYC).", "r²SCAN relaxation of the glass in our DFT code, 6 runs (107 atoms): 308 to 1,019 s each on 16 vCPUs (AMD EPYC, Intel Xeon).", "levels of the glass in our DFT code, once with HSE06 and twice with dielectric-dependent PBE0, 6 runs (107 atoms): 234 to 487 s each on 16 vCPUs (AMD EPYC, Intel Xeon).", "melt and quench of the insulator on the channel with PET-MAD, 10 runs (277 atoms): 1,356 to 2,266 s each on 16 vCPUs (AMD EPYC).", "r²SCAN relaxation of the stack in our DFT code, 10 runs (373 atoms): 287 to 717 s each on 16 vCPUs (AMD EPYC, Intel Xeon)."]}